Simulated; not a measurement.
{"step": "CHCHCCH* → CHCHCC* + H*", "face": "Cu(111)", "about": "Part of a network of reactions for the thermal atomic layer deposition of Cu on itself. The slab was cut from the crystal at rev-vdW-DF2's lattice (a = 3.608 Å), and is 6.2 Å thick, with its lowest 50% of atoms held. In rev-vdW-DF2's tests of this slab with Cl, CO and an adatom, a finer k-mesh than the energies' moved an energy of adsorption by up to 0.02 eV (1.4%), a wider cell (where the site was the same) by 0.03 eV (2.2%), and more held layers by 0.04 eV (3.0%), where the percentages are of those energies' mean size.", "method": "Plane-wave PAW DFT in our DFT code. rev-vdW-DF2 made the structures and vibrations, from starts that learned potentials proposed, and r²SCAN+rVV10, optB88-vdW and RPBE are single points on those structures. optB88-vdW is close kin to rev-vdW-DF2, so their agreement shows little, and RPBE has no dispersion, so it binds large fragments too weakly. A star marks what is adsorbed. Each fragment is alone in its cell on a clean face, where a film that grows is crowded and rough. Energies are electronic, with no zero-point energy unless they say so. The slab is Cu64, with its lowest 32 atoms held, in a cell of 0.90 nm² by 22.5 Å, with a dipole correction. Its k-mesh is 2×2 shifted for structures and 4×4 shifted for energies, which are extrapolated from a Gaussian smearing of 0.2 eV. Each energy had a search for lower electronic states. rev-vdW-DF2's also tested for a magnet, and the other methods have spin only where it found one. Wavenumbers are with the slab held still, so by the reduced mass the stretch of a bond to one of its atoms is too low, by up to about half where that atom is much the lighter. Reactants and products are each at their lowest found, and apart, from runs that aren't among those timed here. Atoms count as bonded within 1.22 times the sum of their covalent radii plus 0.1 Å, and hollows of different stacking aren't told apart.", "search": "The learned potential PET-MAD began 18 scans and 40 guesses with the bonds half made, and refined the lowest, which it also tried at 24 other places. Another learned potential climbed from 32 copies of the lowest tops. DFT tried 2 of the lowest paths, and a lower one may exist. Moves between sites and conformers are taken to be faster than the step. One calculator jumped between all these structures, which is the likely cause of any warning on its trajectory's energy.", "known_errors": ["Against 15 barriers of small molecules on Ru, Rh, Ir and NiAl, derived from measurements (three are those of functionals that match molecular beams, one of them RPBE), the mean absolute error was 0.41 eV (46% of the mean size) in rev-vdW-DF2, 0.50 (55%) in r²SCAN+rVV10, 0.35 (39%) in optB88-vdW and 0.16 (18%) in RPBE. On average rev-vdW-DF2 put the 7 from the gas 0.56 eV (77%) too low, the 5 splittings on the surface 0.29 eV (31%) too low and the 3 recombinations 0.28 eV (22%) too high. In rev-vdW-DF2, 29 differences between them of over 0.2 eV (0.87 on average) were 58% off, and 86% had the right sign. So rev-vdW-DF2 missed our pass mark (0.2 eV and 25%, with differences under 50% off and 85% right in sign). RPBE met it. Trends between faces are barely tested. No measured case had a halogen, a precursor or a large ligand, or was on Mo or a silicide.", "A random 162 steps were searched again on PET-MAD alone, about three times as hard and from another seed. In rev-vdW-DF2 its top was over 0.1 eV lower (about 14% of a typical barrier) in 24, and that much higher in 11. Only 10 of the lower ones were converged saddles that lead to the products, and those were at most 0.5 eV lower.", "As a test of the program alone, VASP made r²SCAN+rVV10 single points on the same structures for 1099 steps of smaller fragments without spin. Its barriers differed from our DFT code's by a mean 0.004 eV (0.6% of their mean size), and by at most 0.03."], "outcome": "The top is a saddle that was converged on DFT's forces, with a negative curvature along its mode. DFT relaxations from its two sides gave the structures before and after it. Those could stop at 0.05 eV/Å, so either may be a shelf and no true minimum.", "top_above_the_reactants_eV": {"rev-vdW-DF2": 1.34, "r²SCAN+rVV10": 1.37, "optB88-vdW": 1.35, "RPBE": 1.36, "range": "0.03 eV, 2% of their mean size (0.03 eV without RPBE)"}, "reaction_energy_eV": {"rev-vdW-DF2": 0.37, "r²SCAN+rVV10": 0.27, "optB88-vdW": 0.35, "RPBE": 0.38, "range": "0.11 eV, 32% of their mean size (0.10 eV without RPBE)", "signs": "agree"}, "rates": {"about": "By transition-state theory, at kT/h over the highest in free energy of the top and the two sides, with no tunnelling, diffusion or count of equivalent paths. Where two fragments meet, a constant is per site, and is to be multiplied by both coverages. The adsorbate's atoms vibrate harmonically on a rigid slab, with imaginary modes and those under 50 cm⁻¹ raised to that, which understates the entropy of what is loosely bound.", "°C": [200, 300, 400], "forward": {"rev-vdW-DF2_zero_point_change_to_the_top_eV": -0.17, "rev-vdW-DF2_prefactor_over_the_top_at_300_°C_per_s": "2.4e+13", "log10_rate_constant_per_s": {"rev-vdW-DF2": [0.8, 3.1, 4.7], "r²SCAN+rVV10": [0.6, 2.9, 4.5], "optB88-vdW": [0.8, 3.0, 4.7], "RPBE": [0.6, 3.0, 4.6], "range": [0.2, 0.2, 0.2], "range_without_RPBE": [0.2, 0.2, 0.2]}}, "backward": {"rev-vdW-DF2_zero_point_change_to_the_top_eV": -0.07, "rev-vdW-DF2_prefactor_over_the_top_at_300_°C_per_s": "1.6e+13", "log10_rate_constant_per_s": {"rev-vdW-DF2": [3.5, 5.3, 6.5], "r²SCAN+rVV10": [2.1, 4.1, 5.5], "optB88-vdW": [3.2, 5.0, 6.3], "RPBE": [3.5, 5.2, 6.5], "range": [1.4, 1.2, 1.0], "range_without_RPBE": [1.4, 1.2, 1.0]}}}, "in_rev-vdW-DF2": {"apart": {"CHCHCCH*": "C to 3 Cu (×3); C to 1 Cu", "CHCHCC*": "C to 3 Cu; C to 1 Cu; C to 2 Cu", "H*": "H to 3 Cu"}, "along_the_path": {"before": {"eV_against_the_top_on_the_structures_mesh": -1.35, "parting_C1–H2_Å": 1.1, "bonded": "C to 3 Cu (×3); C to 1 Cu"}, "top": {"eV_against_the_top_on_the_structures_mesh": 0.0, "parting_C1–H2_Å": 1.57, "bonded": "C to 3 Cu; H to 1 Cu; C to 1 Cu; C to 2 Cu"}, "after": {"eV_against_the_top_on_the_structures_mesh": -0.83, "parting_C1–H2_Å": 2.85, "bonded": "C to 3 Cu; H to 3 Cu; C to 1 Cu; C to 2 Cu"}}, "at_the_top": {"bonds_to_the_slab_Å": {"C1–Cu(s)": [1.96, 2.08, 2.14], "H2–Cu(s)": [1.68], "C3–Cu(s)": [2.17], "C6–Cu(s)": [1.98, 2.18]}, "own_bonds_Å": {"C1–C3": 1.29, "C3–C4": 1.4, "C4–H5": 1.1, "C4–C6": 1.4, "C6–H7": 1.1}, "bader_charge_e": -0.93, "bader_charges_e": {"C1": -0.32, "H2": -0.03, "C3": -0.35, "C4": 0.03, "H5": 0.06, "C6": -0.34, "H7": 0.03}, "work_function_eV": {"clean": 5.02, "with_it": 4.53}, "d_band_centre_of_the_bonded_atoms_when_clean_eV": -2.44, "largest_move_of_a_slab_atom_Å": 0.16, "wavenumbers_cm-1": "1105i 106 156 204 222 273 341 356 386 503 598 718 883 938 1127 1217 1227 1346 1774 2960 3002", "structure_Å": "C1 0.00 0.00 1.40; H2 -0.46 -1.49 1.27; C3 1.19 0.26 1.81; C4 2.42 0.67 2.35; H5 2.39 1.15 3.34; C6 3.63 0.53 1.67; H7 4.49 0.89 2.26; Cu(s) 1.33 -0.72 -0.12; Cu(s) -0.08 1.58 0.05; Cu(s) -1.36 -0.64 0.14; Cu(s) 3.85 -0.67 0.11; Cu(s) 2.57 1.64 0.12"}}, "run_times": ["a search for a fragment's poses with the learned potential PET-MAD (71 atoms): 504 s on 16 vCPUs (AMD EPYC).", "a search for a step's saddles with the learned potential PET-MAD (71 atoms): 713 s on 16 vCPUs (Intel Xeon).", "rev-vdW-DF2 search for a saddle and its ends in our DFT code, with the learned potential PET-MAD choosing the steps (71 atoms): 1,314 s on 16 vCPUs (Intel Xeon).", "rev-vdW-DF2 relaxation of a slab in our DFT code (64 atoms): 33 s on 16 vCPUs (AMD EPYC).", "rev-vdW-DF2 single point on a slab in our DFT code, with a search for lower electronic states, 3 runs (64 to 71 atoms): 61 to 339 s each on 16 vCPUs (AMD EPYC, Intel Xeon).", "r²SCAN+rVV10 single point on a slab in our DFT code, with a search for lower electronic states, 2 runs (64 to 71 atoms): 154 to 156 s each on 16 vCPUs (AMD EPYC).", "optB88-vdW single point on a slab in our DFT code, with a search for lower electronic states, 2 runs (64 to 71 atoms): 51 to 54 s each on 16 vCPUs (AMD EPYC).", "RPBE single point on a slab in our DFT code, with a search for lower electronic states, 2 runs (64 to 71 atoms): 42 to 94 s each on 16 vCPUs (AMD EPYC).", "searches for saddles and their ends with a learned potential, and not DFT (71 atoms): 13 s on one shared H100.", "rev-vdW-DF2 force constants of an adsorbate by finite differences in our DFT code, 2 runs (71 atoms): 270 to 377 s each on 16 vCPUs (AMD EPYC)."]}